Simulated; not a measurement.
{"formula": "NaHfAsSe", "space_group": "R3m", "property": "band gap", "method": {"name": "HSE06, without phonons or spin–orbit coupling, but for the values that name the coupling", "program": "dft", "known_error": "In our tests on 27 semiconductors to which it gave under 1 eV, HSE06 missed the measured gap by 0.2 eV on average."}, "notes": ["The change that spin–orbit coupling makes to the gap is from HSE06 made self-consistent with it.", "In our tests on 16 gaps under 4 eV, HSE06 with the coupling was 0.2 eV narrower than measured on average, and it can be 1 eV narrower in an ionic crystal.", "Coordinates of k are in the reciprocal axes of the conventional cell."], "structure": {"cell": {"a": 3.871, "c": 21.504}, "sites": [["Na", "3a", 0, 0, 0], ["Hf", "3a", 0, 0, 0.1753], ["As", "3a", 0, 0, 0.5744], ["Se", "3a", 0, 0, 0.7647]], "relaxed_in": "r²SCAN", "starting_structure": "a calculated one from the Alexandria database"}, "values": {"band_gap_eV": 0.98, "gap_type": "indirect", "valence_top_at": "zone-boundary point k = (0, 0, 1.5)", "conduction_bottom_at": "zone-boundary point k = (0, 0.5, 1)", "least_direct_gap_eV": 1.96, "least_direct_gap_at": "zone-boundary point k = (0, 0, 1.5)", "band_gap_with_spin_orbit_eV": 0.83, "least_direct_gap_with_spin_orbit_eV": 1.76}, "ground_state": {"method": "r²SCAN", "program": "dft", "energy_above_hull_meV_per_atom": 33, "band_gap_eV": 0.71, "band_gap_with_spin_orbit_eV": 0.58, "magnetic_order": "none"}, "run_times": {"this_property": ["HSE06 single point with band energies, 2 runs (4 atoms): 13 s (196 k-points, bands at 4 k-points) and 14 s (49 k-points, bands at 3 k-points) on 16 vCPUs.", "HSE06+SOC single point with band energies (4 atoms, 49 k-points, bands at 3 k-points): 75 s on 16 vCPUs (Intel Xeon).", "Together these used 27 vCPU-minutes."]}}